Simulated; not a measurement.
{"formula": "AgCuZnSiTe4", "space_group": "I-4", "property": "point defect", "of": {"defect": "Zn on Cu's site"}, "method": {"name": "HSE06 supercell at one k-point, with the atoms held where r²SCAN+rVV10 left them after a search in PBEsol, and corrected for its size", "program": "VASP 6.6.1, with our DFT code for the band gap and the permittivities, and pydefect 0.10.1 for the correction", "known_error": "This sort of defect wasn't checked systematically, but donors' levels deeper than 0.1 eV were 0.3 eV from measured ones on average, and anion vacancies' 0.5 eV."}, "notes": ["Charges from +1 to −1 were calculated, in a supercell of 48 atoms whose images lie 11.3 Å apart. There, at one mean-value k-point, away from Γ, VASP relaxed seven defect structures with PBEsol, and then, with r²SCAN+rVV10, the best at each charge that the defect held. A relaxation stops, often at its first step in the second functional, once it is predicted to gain under 4 meV more in the first or 8 meV in the second, and that gain is counted. One that runs out of steps may have up to 50 meV left. The size correction (after Kumagai and Oba) uses a static permittivity of 11.1 to 11.9 by axis, from our DFT code's perturbation theory with r²SCAN. That functional gives this crystal a direct gap of only 0.48 eV, so the permittivity is a rough one, from a coarse k-mesh that avoids the points of high symmetry.", "Only the nearest neighbours are listed, so longer bonds may be left out.", "A shallow level's depth isn't the hybrid's own, since the model takes its mass and permittivity from the study in r²SCAN.", "The remaining notes are on the crystal's structure and ground state.", "The ground state's two gaps alone don't show whether spin–orbit coupling has inverted the bands.", "r²SCAN+rVV10 puts Cu's and Ag's filled d levels too high, so such a compound's gap is typically 0.6 to 1.1 eV too narrow, and can close.", "With spin–orbit coupling a gap in r²SCAN+rVV10 is usually too narrow, unless the bands are inverted, so it needn't be nearer the real one than the gap without."], "caution": "Some of these results are doubtful; see the notes after them.", "structure": {"cell": {"a": 6.038, "c": 12.176}, "sites": [["Ag", "2a", 0, 0, 0], ["Cu", "2b", 0, 0, 0.5], ["Zn", "2c", 0, 0.5, 0.25], ["Si", "2d", 0, 0.5, 0.75], ["Te", "8g", 0.228, 0.2461, 0.6266]], "relaxed_in": "r²SCAN+rVV10", "starting_structure": "a calculated one from the Open Quantum Materials Database"}, "values": {"host_band_gap_eV": 0.98, "stable_charges": [1, 0], "further_charges_may_be_stable": true, "transition_levels": [{"charges": "+1/0", "above_valence_band_eV": 0.97, "below_conduction_band_eV": 0.01, "kind": "shallow donor"}]}, "ground_state": {"method": "r²SCAN+rVV10", "program": "our DFT code", "energy_above_hull_meV_per_atom": 28, "magnetic_order": "none"}, "notes_on_the_results": {"notes": ["VASP then ran HSE06 on two of the defect's structures and on the perfect cell, with the atoms held. Those are the states that were stable in r²SCAN or might become so, and the hybrid hasn't tested any other charge. The valence-band top is the perfect cell's highest level, moved by r²SCAN's step from its k-point to the true top, and the gap of 1.0 eV is HSE06's by our DFT code. These values leave out spin–orbit coupling, which narrows the ground state's gap by 0.17 eV.", "As the Fermi level rises through the gap, the defect's charge goes from +1 to 0. (+1/0) is shallow: no deeper state of its electron was found, and a hydrogen-like model with a calculated band mass of 0.13 free-electron masses binds it by roughly 0.013 eV. No negative state was found to be stable in the gap.", "Counting from the valence-band top, the study from r²SCAN+rVV10's energies, in the same gap, has (+1/0) shallow, about 0.013 eV from the conduction-band bottom by a hydrogen-like model.", "At a charge of +1, it has 4 Te at 2.63 Å, where Cu had 4 Te at 2.55 Å.", "At a charge of −1 the extra electrons spread widely from each of the search's usual starting structures that settled in PBEsol, whose conduction band lies too low. So two distorted starting structures were relaxed again at a k-point where that band lies 0.37 eV higher. None gave a settled structure with those electrons localised in the gap. A DX centre isn't ruled out."]}, "run_times": {"this_property": ["Our DFT code, r²SCAN single point, 2 runs (8 atoms): 7 s (4×4×4 k-mesh) and 31 s (200 k-points) on 4 vCPUs (Intel Xeon).", "Our DFT code, r²SCAN single point with band energies, 3 runs (8 atoms): from 6 s (5×5×5 k-mesh, bands at 3 k-points) to 46 s (5×5×5 k-mesh, bands at 97 k-points) on 4 vCPUs, summing to 63 s.", "Our DFT code, HSE06 single point with band energies (8 atoms, 75 k-points, bands at 2 k-points): 2.1 min on 16 vCPUs (AMD EPYC).", "Our DFT code, HSE06 single point (8 atoms, 75 k-points): 58 s on 16 vCPUs (AMD EPYC).", "Our DFT code, r²SCAN DFPT permittivity and Born charges with their ground state (8 atoms, 4×4×4 k-mesh): 3.7 min on 16 vCPUs (AMD EPYC).", "Our DFT code, r²SCAN DFPT Γ-point phonons with their ground state (8 atoms, 4×4×4 k-mesh): 13 min on 16 vCPUs (AMD EPYC).", "pydefect, finite-size charge corrections, 7 runs: 1 to 2 s each on 4 vCPUs (AMD EPYC), summing to 13 s.", "Its runs, timed or not, include those on the perfect crystal, and the semilocal search for the defect's structures."]}}